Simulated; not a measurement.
{"formula": "Ba4TaP4", "space_group": "P4_2/nmc", "property": "band gap", "method": {"name": "HSE06, without phonons or spin–orbit coupling", "program": "dft", "known_error": "In our tests HSE06 and r²SCAN disagreed on which magnets are half-metals, as on Co₂MnSi and Co₂FeSi, and we have no test of one spin's gap against measurement."}, "notes": ["HSE06 exaggerates a metal's splitting of the spins, and can make a half-metal of one that really has no such gap, or no moments.", "The remaining notes are on the crystal's structure and ground state.", "r²SCAN+rVV10 can give a metal moments that are too large, or that the real one lacks, and can choose the wrong order."], "structure": {"origin_choice": 2, "cell": {"a": 9.214, "c": 6.798}, "sites": [["Ba", "8g", 0.25, 0.0307, 0.5772], ["Ta", "2a", 0.75, 0.25, 0.75], ["P", "8g", 0.25, 0.5338, 0.0535]], "relaxed_in": "r²SCAN+rVV10", "starting_structure": "a calculated one from the Alexandria database"}, "values": {"band_gap_eV": 0.0, "gap_of_one_spin_eV": 1.68}, "ground_state": {"method": "r²SCAN+rVV10", "program": "dft", "energy_above_hull_meV_per_atom": 70, "band_gap_eV": 0.0, "band_gap_with_spin_orbit_eV": 0.0, "magnetic_order": "ferromagnetic"}, "notes_on_the_results": {"notes": ["The bands touch, cross or nearly do, so any gap is under 0.05 eV.", "The band edges aren't followed once the gap has closed, so how far the bands overlap or have crossed is unknown.", "It is a half-metal in HSE06: the minority spin has a gap of 1.68 eV, with the Fermi level about 1.6 eV above the gap's lower edge.", "In r²SCAN+rVV10 it isn't a half-metal."]}, "run_times": {"this_property": ["HSE06 single point with band energies (18 atoms, 36 k-points, bands at 8 k-points, spin-polarised): 56 s on 32 vCPUs (AMD EPYC)."]}}